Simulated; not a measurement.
{"material": "amorphous La₆₁Ti₃₉ oxide", "nominal_atomic_percent": {"La": 22.63, "O": 62.89, "Ti": 14.47}, "how_its_cells_were_made": "The learned potential PET-MAD-S 1.6 cooled 6 melts of about 97 atoms (starting temperature 3500 to 4200 K) at 77 to 93 K/ps, with its pressure corrected to DFT's, to 45% of their starting temperature, and then to 300 K in a few ps. VASP, in r²SCAN+rVV10 without spin, then relaxed each glass's atoms and volume at 0 K. Springs kept the hot anions from pairing. So fast a quench leaves more disorder than a real glass has, and the composition may really crystallise or unmix.", "cells": 6, "density": {"method": "The volume that VASP's r²SCAN+rVV10 gave after the learned potential's quench.", "known_error": "It was 4% from the measured density (root mean square) in 45 oxide glasses and dense films.", "g_per_cm3": 5.55}, "thermal_conductivity": {"method": "Calculated by the harmonic theory of Allen and Feldman, in r²SCAN+rVV10 without spin, by our plane-wave PAW DFT code. That relaxed each cell's atoms again at its volume, to 0.003 eV/Å, and found its force constants by perturbation theory, at 500 eV and Γ. They were interpolated to 4×4×4 wavevectors, with the long-ranged forces of the Born charges. A mode's diffusivity sums its couplings to the others by the heat flux, and we gave that sum's delta function a Gaussian's standard deviation of 0.97 to 1 meV, which is four spacings of the lower half of the modes. The modes have Bose–Einstein statistics, and the structure is frozen at every temperature. Anharmonicity, the long free paths of sound waves, any electrons' heat and a film's interfaces are left out.", "known_error": "It usually reads low, and it failed its check on films. For about 55 bulk oxide glasses at room temperature, it gave a median 0.8 of the measured value, and 0.65 to 1.1 for eight in ten. About a quarter of those were measured as diffusivities, which we multiplied by our own heat capacities. For 19 oxide and nitride films the median was 0.8 too, but that range was 0.5 to 1.6, and it predicted the changes between one laboratory's films no better than assuming none. In–Zn and In–Ga–Zn oxides read 0.45 to 0.75, and no oxide of Hf or Zr could be checked. Other temperatures are nearly unchecked, and the cold values can be much lower still, as Si₃N₄'s was at 100 K.", "numerical_tests": "In tests on three to fourteen oxide cells each, other k-points, a higher cutoff or HSE06 moved the value at 300 K by under 2%. Twice the atoms moved Al₂O₃'s by 2%, and SiO₂'s by −1 ± 8%. VASP's force constants, with our own sum, agreed within 3% in two cells.", "cautions": ["Some of these results are doubtful; see the notes after them."], "at_300_k_w_per_m_k": 0.778, "its_standard_error_over_the_cells": 0.02, "by_cell_at_300_k_w_per_m_k": {"1": 0.775, "2": 0.807, "3": 0.726, "4": 0.803, "5": 0.823, "6": 0.734}, "thermal_diffusivity_at_300_k_mm2_per_s": 0.342, "by_temperature_w_per_m_k": {"100 K": 0.409, "150 K": 0.555, "200 K": 0.657, "250 K": 0.728, "300 K": 0.778, "400 K": 0.839, "500 K": 0.873, "600 K": 0.893}, "notes_on_the_results": {"cautions": ["In cell 2, the Bragg reflections are near or over our limit for a glass, so there may be some crystalline order.", "In cell 2, some interpolated modes away from Γ are imaginary, and are left out."]}}, "minimum_thermal_conductivity": {"method": "Cahill and Pohl's formula, for comparison, with the speeds of sound from Voigt's averages of VASP's r²SCAN+rVV10 elastic constants. For those a learned potential proposed how the ions follow a strain.", "known_error": "For about 75 oxides and nitrides, the value at 300 K was a median 1.0 times the measured one, and 0.7 to 1.6 for eight in ten. Such cells' Young's moduli average about a fifth under the measured ones, so the speeds are probably a tenth low.", "longitudinal_and_transverse_speeds_km_per_s": [4.98, 2.52], "at_300_k_w_per_m_k": 0.85, "at_high_temperature_w_per_m_k": 0.94}, "thermodynamics": {"method": "Our harmonic sums over the same r²SCAN+rVV10 modes of our DFT code, at constant volume.", "known_error": "They weren't checked against measurements. They leave out anharmonicity, expansion, the glass transition and the configurational entropy.", "heat_capacity_j_per_g_k": {"100 K": 0.188, "150 K": 0.274, "200 K": 0.335, "250 K": 0.378, "300 K": 0.409, "400 K": 0.447, "500 K": 0.469, "600 K": 0.481}, "vibrational_entropy_at_300_k_j_per_k_and_mole_of_atoms": 22.6, "zero_point_energy_mev_per_atom": 60.4}, "vibrations": {"method": "Our sums over the same harmonic r²SCAN+rVV10 modes and Allen–Feldman diffusivities of our DFT code, with the cells pooled. A participation ratio is 1 where all atoms share a mode's energy equally.", "known_error": "They weren't checked against measurements. In four cells of various glasses, VASP's wavenumbers agreed within about 5 cm⁻¹ (root mean square). So small a cell describes the lowest band poorly, and overstates a localised mode's participation ratio.", "columns": ["per cent of the modes", "their mean diffusivity in mm²/s", "per cent of the conductivity at 300 K", "their mean participation ratio at Γ", "per cent of the infrared intensity at Γ, by the Born charges of every cell"], "by_wavenumber_per_cm": {"0 to 50": [2.3, 0.77, 6.5, 0.19, 0.3], "50 to 100": [9.6, 0.489, 17.0, 0.23, 1.4], "100 to 150": [11.0, 0.39, 15.3, 0.29, 4.0], "150 to 200": [10.2, 0.307, 10.8, 0.42, 9.2], "200 to 250": [9.5, 0.261, 8.2, 0.43, 8.5], "250 to 300": [9.3, 0.279, 8.2, 0.39, 9.4], "300 to 350": [8.9, 0.311, 8.3, 0.37, 11.4], "350 to 400": [8.0, 0.305, 6.9, 0.37, 10.3], "400 to 450": [6.8, 0.296, 5.3, 0.36, 6.7], "450 to 500": [5.1, 0.314, 3.9, 0.31, 5.2], "500 to 550": [3.9, 0.308, 2.7, 0.26, 5.4], "550 to 600": [3.1, 0.29, 1.8, 0.22, 6.6], "600 to 650": [2.9, 0.308, 1.6, 0.23, 8.0], "650 to 700": [2.8, 0.307, 1.4, 0.21, 6.3], "700 to 750": [2.9, 0.26, 1.1, 0.2, 3.1], "750 to 800": [2.4, 0.205, 0.6, 0.12, 2.6], "800 to 850": [1.4, 0.126, 0.2, 0.06, 1.5]}}, "dielectric_response": {"method": "Perturbation theory in r²SCAN+rVV10 by our DFT code, on a shifted 2×2×2 mesh, with the ions' part from the harmonic modes at Γ. One soft mode can dominate that part in a cell, so these are medians over every cell.", "known_error": "These weren't themselves checked against measurements. In 356 oxide cells both constants were a median 2% above those of a method in VASP, whose static constant erred by about 25% against measured oxides. That one was 1.6 to 1.8 times too high for five of nine films with much La or Zr, and only 0.4 to 0.6 of the four highest measured constants, those of Nb₂O₅, SrTa₂O₆, LaLuO₃ and a bismuth borate.", "electronic_dielectric_constant": 4.54, "static_dielectric_constant": 24.6, "mean_born_charges_e": {"La": 4.25, "O": -2.53, "Ti": 4.33}}, "run_times": ["r²SCAN+rVV10 relaxation, perturbation theory with a field and Allen–Feldman sums in our DFT code, 6 runs (97 atoms): 616 to 667 s each on 16 vCPUs (AMD EPYC)."]}